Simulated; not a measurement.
{"formula": "Ru2Pt3", "space_group": "R-3m", "property": "electric field gradients and quadrupole couplings", "method": {"name": "r²SCAN", "program": "dft", "known_error": "These runs use's own PAW data, which differ from the ground state's."}, "notes": ["The gradients are for atoms at rest. Vzz is the tensor's principal value of largest size. A coupling is the size of eQVzz/h, for the isotope's tabulated quadrupole moment Q (Stone, IAEA, INDC(NDS)-0833, 2021). A site's number counts its element's sites in the structure's order.", "Spin–orbit coupling is left out, which can move the gradients at and beside Pt. In our tests it moved some heavy elements' by next to nothing, and Bi's in Bi₂Se₃ by over half."], "caution": "Some of these results are doubtful; see the notes after them.", "structure": {"cell": {"a": 2.724, "c": 34.09}, "sites": [["Ru", "6c", 0, 0, 0.1966], ["Pt", "3a", 0, 0, 0], ["Pt", "6c", 0, 0, 0.4034]], "relaxed_in": "r²SCAN", "starting_structure": "a calculated one from the Alexandria database"}, "values": {"sites": {"Ru": {"Vzz_1e21_V_per_m2": 0.49, "asymmetry": 0.0, "isotope": "101Ru", "quadrupole_coupling_size_MHz": 5.42, "highest_NQR_line_MHz": 1.63}, "Pt1": {"Vzz_1e21_V_per_m2": -3.24, "asymmetry": 0.0, "Vzz_axis": "along c"}, "Pt2": {"Vzz_1e21_V_per_m2": 4.45, "asymmetry": 0.0, "Vzz_axis": "along c"}}}, "ground_state": {"method": "r²SCAN", "program": "dft", "energy_above_hull_meV_per_atom": 18, "magnetic_order": "none"}, "notes_on_the_results": {"notes": ["At Pt1, a coarser mesh of k-points changes the gradient by 8%.", "By Löwdin's projections in the DFT code, Pt1's d orbitals hold 8.97 electrons, and dxy + dx²−y² − (dxz + dyz)/2 − dz² is −0.18, with z along the axis of Vzz; Pt2's d orbitals hold 8.91 electrons, and dxy + dx²−y² − (dxz + dyz)/2 − dz² is −0.04, with z along the axis of Vzz. These counts move charge from anions to cations, so they compare only between sites with like neighbours, and to about 0.03 electron. A positive imbalance makes Vzz more positive, but uneven p orbitals, which aren't counted, often outweigh it.", "The gradient at Pt1 and Pt2 is what is left of large parts that cancel.", "At Ru, a coarser mesh of k-points may change the gradient by up to a quarter, or by 0.04 × 10²¹ V/m² where it is small.", "We haven't compared a gradient at Pt1 and Pt2 with measurement, so the known error doesn't cover it."]}, "run_times": {"this_property": ["r²SCAN single point with electric field gradients (5 atoms, 5,400 k-points): 68 s on 4 vCPUs (Intel Xeon).", "r²SCAN single point with electric field gradients on a coarser k-mesh as a check (5 atoms, 2,738 k-points): 39 s on 4 vCPUs (Intel Xeon).", "r²SCAN single point (5 atoms, 1,568 k-points): 18 s on 4 vCPUs (AMD EPYC).", "Together these used 8.3 vCPU-minutes."]}}